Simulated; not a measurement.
{"formula": "Nb4VMo3", "space_group": "Pmmm", "property": "electric field gradients and quadrupole couplings", "method": {"name": "r²SCAN", "program": "dft", "known_error": "In our tests on 74 crystals, none a known magnet or with a U, 83 quadrupole couplings lay typically 10% from the measured ones, but small ones can be far off, and in four salts with nearly degenerate d orbitals Fe's Mössbauer splittings were mostly 1.6 to 3 times too large."}, "notes": ["The gradients are those of the magnetic state, whose order, uneven filling of the orbitals or slight distortion can give a site a gradient or an asymmetry that the structure's symmetry forbids. An NQR line leaves out the hyperfine field of that order, which would split it.", "The remaining notes are on the crystal's structure and ground state.", "A non-collinear magnetic order, of which none was calculated, may be lower.", "r²SCAN can give a metal moments that are too large, or that the real one lacks, and can choose the wrong order."], "caution": "Some of these results are doubtful; see the notes after them.", "structure": {"cell": {"a": 3.216, "b": 4.532, "c": 9.086}, "sites": [["Nb", "1a", 0, 0, 0], ["Nb", "1c", 0, 0, 0.5], ["Nb", "2r", 0, 0.5, 0.2511], ["V", "1f", 0.5, 0.5, 0], ["Mo", "1h", 0.5, 0.5, 0.5], ["Mo", "2s", 0.5, 0, 0.2457]], "relaxed_in": "r²SCAN", "starting_structure": "a calculated one from the Alexandria database"}, "values": {"sites": null}, "ground_state": {"method": "r²SCAN", "program": "dft", "energy_above_hull_meV_per_atom": 25, "magnetic_order": "antiferromagnetic"}, "notes_on_the_results": {"notes": ["The gradients are for atoms at rest. Vzz is the tensor's principal value of largest size, in 10²¹ V/m², and η its asymmetry. C_Q is the size of eQVzz/h, for ⁹³Nb, which has spin 9/2 and Q = −320 mb (Stone, IAEA, INDC(NDS)-0833, 2021). A site's number counts its element's sites in the structure's order. None is given as a value, since a gradient at Nb didn't settle.", "At Nb1, Vzz = +3.11 along b and η = 0.55, so ⁹³Nb has C_Q = 24.0 MHz and its highest NQR line at 3.91 MHz. A coarser mesh of k-points changes it by 5%.", "The gradient at Nb2 didn't settle, since its Vzz of about −0.58 changes by 0.19 on a coarser mesh of k-points.", "At Nb3, Vzz = −1.42 along b and η = 0.85, so ⁹³Nb has C_Q = 11.0 MHz and its highest NQR line at 1.72 MHz. A coarser mesh of k-points changes it by 9%.", "By Löwdin's projections, Nb1's d orbitals hold 4.38 electrons, and dxy + dx²−y² − (dxz + dyz)/2 − dz² is +0.02, with z along the axis of Vzz; Nb3's d orbitals hold 4.32 electrons, and dxy + dx²−y² − (dxz + dyz)/2 − dz² is +0.01, with z along the axis of Vzz. These counts move charge from anions to cations, so they compare only between sites with like neighbours, and to about 0.03 electron. A positive imbalance makes Vzz more positive, but uneven p orbitals, which aren't counted, often outweigh it.", "Vzz at other sites: V −0.46, Mo1 −1.45, Mo2 −0.49. Vzz at Mo2 is unsure, since it changes much with the k-points.", "At another element's site that isn't called unsure, a coarser mesh of k-points may change the gradient by up to a quarter, or by 0.04 × 10²¹ V/m² where it is small."]}, "run_times": {"this_property": ["r²SCAN single point with electric field gradients, 2 runs (16 atoms, spin-polarised): 45 s (320 k-points) and 2.0 min (700 k-points) on 16 vCPUs (AMD EPYC).", "r²SCAN single point (16 atoms, 320 k-points, spin-polarised): 80 s on 16 vCPUs (AMD EPYC).", "Together these used 65 vCPU-minutes."]}}